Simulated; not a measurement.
{"formula": "MgCdSn2As4", "space_group": "I-4", "property": "point defect", "of": {"defect": "C on As's site"}, "method": {"name": "DD-RSH-CAM supercell at one k-point, with the atoms held where r²SCAN+rVV10 left them after a search in PBEsol, and corrected for its size", "program": "VASP 6.6.1, with our DFT code for the band gap and the permittivities, and pydefect 0.10.1 for the correction", "known_error": "Four deep acceptors' levels were 0.4 to 1.2 eV deeper than measured."}, "notes": ["Charges from +1 to −1 were calculated, in a supercell of 48 atoms whose images lie 11.3 Å apart. There, at one mean-value k-point, away from Γ, VASP relaxed ten defect structures with PBEsol, and then, with r²SCAN+rVV10, the best at each charge that the defect held. A relaxation stops, often at its first step in the second functional, once it is predicted to gain under 4 meV more in the first or 8 meV in the second, and that gain is counted. One that runs out of steps may have up to 50 meV left. The size correction (after Kumagai and Oba) uses a static permittivity of 13.8 to 14.3 by axis.", "Only the nearest neighbours are listed, so longer bonds may be left out.", "A shallow level's depth isn't the hybrid's own, since the model takes its mass and permittivity from the study in r²SCAN."], "caution": "Some of these results are doubtful; see the notes after them.", "values": {"host_band_gap_eV": 0.95, "stable_charges": [0, -1], "transition_levels": [{"charges": "0/-1", "above_valence_band_eV": 0.02, "below_conduction_band_eV": 0.93, "kind": "shallow acceptor"}]}, "structure": {"cell": {"a": 6.094, "c": 11.909}, "sites": [["Mg", "2a", 0, 0, 0], ["Cd", "2c", 0, 0.5, 0.25], ["Sn", "2b", 0, 0, 0.5], ["Sn", "2d", 0, 0.5, 0.75], ["As", "8g", 0.2469, 0.2521, 0.8765]], "relaxed_in": "r²SCAN+rVV10", "starting_structure": "a calculated one from the Open Quantum Materials Database"}, "ground_state": {"method": "r²SCAN+rVV10", "program": "our DFT code", "energy_above_hull_meV_per_atom": 0, "magnetic_order": "none"}, "notes_on_the_results": {"notes": ["VASP then ran DD-RSH-CAM on two of the defect's structures and on the perfect cell, with the atoms held. Those are the states that were stable in r²SCAN or might become so, and the hybrid hasn't tested any other charge. The valence-band top is the perfect cell's highest level, moved by r²SCAN's step from its k-point to the true top, and the gap of 0.9 eV is DD-RSH-CAM's by our DFT code. These values leave out spin–orbit coupling, which narrows the ground state's gap by 0.08 eV. DD-RSH-CAM's share of exact exchange falls from 100% at short range to 9% at long range, which is the inverse of the crystal's electronic permittivity, and is half way between at 0.4 Å.", "As the Fermi level rises through the gap, the defect's charge goes from 0 to −1. (0/−1) is shallow: no deeper state of its hole was found, and a hydrogen-like model with a calculated band mass of 0.29 free-electron masses binds it by roughly 0.02 eV. No positive state was found to be stable in the gap.", "Counting from the valence-band top, the study from r²SCAN+rVV10's energies, in HSE06's gap of 0.8 eV, has (0/−1) shallow, about 0.02 eV from the valence-band top by a hydrogen-like model.", "At a charge of −1, it has 1 Mg at 2.17 Å, 2 Sn at 2.17 Å and 1 Cd at 2.27 Å, where As had 1 Mg at 2.61 Å, 2 Sn at 2.61 Å and 1 Cd at 2.65 Å.", "In DD-RSH-CAM some of the charge is in a band at a charge of 0, so that state is left out.", "These further numbers aren't settled. A state at a charge of 0 isn't counted, since some of the charge is in a band. If it is counted, then by DD-RSH-CAM's own states, at 0 and −1, (0/−1) lies 0.13 eV above the valence-band top. The energy of so spread a hole depends on the cell. At its one k-point, the perfect crystal's highest filled level lies 0.19 eV below the valence-band top, and the hole gains up to 0.15 eV by exchange with itself.", "The remaining notes are on the crystal's structure and ground state.", "At its size, the gap in r²SCAN+rVV10 is typically 20 to 40% too narrow, by our tests, and can be under half the real one."]}, "run_times": {"this_property": ["Our DFT code, r²SCAN DFPT permittivity and Born charges with their ground state (8 atoms, 200 k-points, further k-points of its own for the field's response): 1.8 min on 16 vCPUs (AMD EPYC).", "Our DFT code, RPA@r²SCAN dielectric matrix at one q-point with its ground state (8 atoms, 4 k-points, 922 empty bands, 150 eV screening cutoff): 28 s on 16 vCPUs (AMD EPYC).", "Our DFT code, DD-RSH-CAM single point (8 atoms, 75 k-points): 64 s on 16 vCPUs (AMD EPYC).", "Our DFT code, r²SCAN single point, 2 runs (8 atoms): 11 s (4×4×4 k-mesh) and 19 s (200 k-points) on 4 vCPUs (AMD EPYC).", "Our DFT code, r²SCAN single point with band energies, 3 runs (8 atoms, 5×5×5 k-mesh): from 12 s (bands at 3 k-points) to 30 s (bands at 97 k-points) on 4 vCPUs (AMD EPYC), summing to 56 s.", "Our DFT code, HSE06 single point (8 atoms, 75 k-points): 43 s on 16 vCPUs (AMD EPYC).", "Our DFT code, r²SCAN DFPT Γ-point phonons, permittivity and Born charges with their ground state (8 atoms, 200 k-points, further k-points of its own for the field's response): 2.8 min on 16 vCPUs (AMD EPYC).", "pydefect, finite-size charge corrections, 10 runs: 2 to 3 s each on 4 vCPUs, summing to 22 s.", "Its runs, timed or not, include those on the perfect crystal, and the semilocal search for the defect's structures."]}}